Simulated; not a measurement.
{"series": "Ions by the loss of NiPr2 from Si(NiPr2)X3, in the gas", "what_changes": "the ligand X", "about": "These values are gathered from the members' own records, and the series may have further members that aren't given here. A pair of members is compared in the methods that have both. The methods disagree on it if two put it in opposite orders, each by more than any stated margin, and it's otherwise too close to tell if one is within that margin. Signs are counted likewise. A percentage is null where the mean size is within the margin. Agreement between methods doesn't show that they're right.", "quantities": [{"quantity": "the threshold at 0 K of dissociative attachment, with the electron on what is lost, in eV", "methods_and_checks": ["A threshold is the least energy that an electron has to bring for the parts at rest, with no barrier or resonance calculated, and a negative one means that the step gives out energy. Single points in PySCF, in a triple-zeta basis with diffuse functions (quadruple zeta for CCSD(T)), on ωB97X-D3(BJ) structures, with a shared spin–orbit shift and, unless the value is vertical, zero-point energy. A member may never have been made. Each ion has the lowest form that any start reached. Other isomers weren't searched for, and may lie lower. Thresholds of attachment aren't checked against measurements."], "members": [{"member": "e⁻ + SiH3(NiPr2) → SiH3 + NiPr2⁻ (X = H)", "ωB97M-V": 3.05, "PBE0-D3(BJ)": 2.91, "r²SCAN-D4": 2.71, "B2GP-PLYP-D3(BJ)": 2.99, "CCSD(T)": 2.94}, {"member": "e⁻ + SiMe3(NiPr2) → SiMe3 + NiPr2⁻ (X = Me)", "ωB97M-V": 3.3, "PBE0-D3(BJ)": 3.08, "r²SCAN-D4": 2.89, "B2GP-PLYP-D3(BJ)": 3.18}, {"member": "e⁻ + SiF3(NiPr2) → SiF3 + NiPr2⁻ (X = F)", "ωB97M-V": 3.85, "PBE0-D3(BJ)": 3.67, "r²SCAN-D4": 3.5, "B2GP-PLYP-D3(BJ)": 3.76}, {"member": "e⁻ + SiCl3(NiPr2) → SiCl3 + NiPr2⁻ (X = Cl)", "ωB97M-V": 3.45, "PBE0-D3(BJ)": 3.27, "r²SCAN-D4": 3.04, "B2GP-PLYP-D3(BJ)": 3.39}], "agreement": {"margin": 0.05, "all methods": {"on_each_member's_sign": {"agree": 4, "disagree": 0}, "on_each_pair's_order": {"agree": 6, "disagree": 0}}, "PBE0-D3(BJ) against ωB97M-V": {"on_each_member's_sign": {"agree": 4, "disagree": 0}, "on_each_pair's_order": {"agree": 6, "disagree": 0}, "mean_difference": -0.18, "mean_absolute_difference_as_percent_of_the_mean_size": 5.3, "mean_absolute_difference_in_changes_between_members_as_percent_of_their_mean_size": 9.4}, "r²SCAN-D4 against ωB97M-V": {"on_each_member's_sign": {"agree": 4, "disagree": 0}, "on_each_pair's_order": {"agree": 6, "disagree": 0}, "mean_difference": -0.377, "mean_absolute_difference_as_percent_of_the_mean_size": 11.1, "mean_absolute_difference_in_changes_between_members_as_percent_of_their_mean_size": 10.6}, "B2GP-PLYP-D3(BJ) against ωB97M-V": {"on_each_member's_sign": {"agree": 4, "disagree": 0}, "on_each_pair's_order": {"agree": 6, "disagree": 0}, "mean_difference": -0.0825, "mean_absolute_difference_as_percent_of_the_mean_size": 2.4, "mean_absolute_difference_in_changes_between_members_as_percent_of_their_mean_size": 8.2}}}, {"quantity": "the threshold at 0 K of dissociative ionisation, in eV", "methods_and_checks": ["A threshold is the least energy that an electron has to bring for the parts at rest, with no barrier or resonance calculated, and a negative one means that the step gives out energy. Single points in PySCF, in a triple-zeta basis with diffuse functions (quadruple zeta for CCSD(T)), on ωB97X-D3(BJ) structures, with a shared spin–orbit shift and, unless the value is vertical, zero-point energy. A member may never have been made. Each ion has the lowest form that any start reached. Other isomers weren't searched for, and may lie lower. The check that follows covers only the members that are marked as within it. On 16 measured thresholds of dissociative ionisation (of halomethanes, three hydrides and three carbonyls), ωB97M-V is off by a mean of 0.25 eV (2.1%), which passes the limit of 3% that was set beforehand, as do its trends."], "members": [{"member": "e⁻ + SiH3(NiPr2) → SiH3⁺ + NiPr2 + 2 e⁻ (X = H)", "ωB97M-V": 11.76, "PBE0-D3(BJ)": 11.76, "r²SCAN-D4": 11.7, "B2GP-PLYP-D3(BJ)": 11.75, "CCSD(T)": 11.85}, {"member": "e⁻ + SiMe3(NiPr2) → SiMe3⁺ + NiPr2 + 2 e⁻ (X = Me)", "ωB97M-V": 10.08, "PBE0-D3(BJ)": 9.95, "r²SCAN-D4": 9.83, "B2GP-PLYP-D3(BJ)": 10.08}, {"member": "e⁻ + SiF3(NiPr2) → SiF3⁺ + NiPr2 + 2 e⁻ (X = F)", "ωB97M-V": 13.59, "PBE0-D3(BJ)": 13.54, "r²SCAN-D4": 13.4, "B2GP-PLYP-D3(BJ)": 13.6}, {"member": "e⁻ + SiCl3(NiPr2) → SiCl3⁺ + NiPr2 + 2 e⁻ (X = Cl)", "ωB97M-V": 11.94, "PBE0-D3(BJ)": 11.85, "r²SCAN-D4": 11.68, "B2GP-PLYP-D3(BJ)": 11.96}], "agreement": {"margin": 0.05, "all methods": {"on_each_member's_sign": {"agree": 4, "disagree": 0}, "on_each_pair's_order": {"agree": 5, "disagree": 0, "too_close_to_tell": 1}}, "PBE0-D3(BJ) against ωB97M-V": {"on_each_member's_sign": {"agree": 4, "disagree": 0}, "on_each_pair's_order": {"agree": 6, "disagree": 0}, "mean_difference": -0.0675, "mean_absolute_difference_as_percent_of_the_mean_size": 0.6, "mean_absolute_difference_in_changes_between_members_as_percent_of_their_mean_size": 4.0}, "r²SCAN-D4 against ωB97M-V": {"on_each_member's_sign": {"agree": 4, "disagree": 0}, "on_each_pair's_order": {"agree": 5, "disagree": 0, "too_close_to_tell": 1}, "mean_difference": -0.19, "mean_absolute_difference_as_percent_of_the_mean_size": 1.6, "mean_absolute_difference_in_changes_between_members_as_percent_of_their_mean_size": 6.2}, "B2GP-PLYP-D3(BJ) against ωB97M-V": {"on_each_member's_sign": {"agree": 4, "disagree": 0}, "on_each_pair's_order": {"agree": 6, "disagree": 0}, "mean_difference": 0.005, "mean_absolute_difference_as_percent_of_the_mean_size": 0.1, "mean_absolute_difference_in_changes_between_members_as_percent_of_their_mean_size": 0.9}}}, {"quantity": "the threshold at 0 K of dissociative attachment, with the electron on what remains, in eV", "methods_and_checks": ["A threshold is the least energy that an electron has to bring for the parts at rest, with no barrier or resonance calculated, and a negative one means that the step gives out energy. Single points in PySCF, in a triple-zeta basis with diffuse functions (quadruple zeta for CCSD(T)), on ωB97X-D3(BJ) structures, with a shared spin–orbit shift and, unless the value is vertical, zero-point energy. A member may never have been made. Each ion has the lowest form that any start reached. Other isomers weren't searched for, and may lie lower. Thresholds of attachment aren't checked against measurements."], "members": [{"member": "e⁻ + SiH3(NiPr2) → SiH3⁻ + NiPr2 (X = H)", "ωB97M-V": 2.34, "PBE0-D3(BJ)": 2.23, "r²SCAN-D4": 2.09, "B2GP-PLYP-D3(BJ)": 2.49, "CCSD(T)": 2.38}, {"member": "e⁻ + SiMe3(NiPr2) → SiMe3⁻ + NiPr2 (X = Me)", "ωB97M-V": 3.11, "PBE0-D3(BJ)": 2.99, "r²SCAN-D4": 2.86, "B2GP-PLYP-D3(BJ)": 3.15}, {"member": "e⁻ + SiF3(NiPr2) → SiF3⁻ + NiPr2 (X = F)", "ωB97M-V": 2.04, "PBE0-D3(BJ)": 2.01, "r²SCAN-D4": 2.0, "B2GP-PLYP-D3(BJ)": 2.18}, {"member": "e⁻ + SiCl3(NiPr2) → SiCl3⁻ + NiPr2 (X = Cl)", "ωB97M-V": 1.16, "PBE0-D3(BJ)": 1.11, "r²SCAN-D4": 1.01, "B2GP-PLYP-D3(BJ)": 1.28}], "agreement": {"margin": 0.05, "all methods": {"on_each_member's_sign": {"agree": 4, "disagree": 0}, "on_each_pair's_order": {"agree": 6, "disagree": 0}}, "PBE0-D3(BJ) against ωB97M-V": {"on_each_member's_sign": {"agree": 4, "disagree": 0}, "on_each_pair's_order": {"agree": 6, "disagree": 0}, "mean_difference": -0.0775, "mean_absolute_difference_as_percent_of_the_mean_size": 3.6, "mean_absolute_difference_in_changes_between_members_as_percent_of_their_mean_size": 5.4}, "r²SCAN-D4 against ωB97M-V": {"on_each_member's_sign": {"agree": 4, "disagree": 0}, "on_each_pair's_order": {"agree": 6, "disagree": 0}, "mean_difference": -0.172, "mean_absolute_difference_as_percent_of_the_mean_size": 8.0, "mean_absolute_difference_in_changes_between_members_as_percent_of_their_mean_size": 11.9}, "B2GP-PLYP-D3(BJ) against ωB97M-V": {"on_each_member's_sign": {"agree": 4, "disagree": 0}, "on_each_pair's_order": {"agree": 6, "disagree": 0}, "mean_difference": 0.113, "mean_absolute_difference_as_percent_of_the_mean_size": 5.2, "mean_absolute_difference_in_changes_between_members_as_percent_of_their_mean_size": 5.7}}}]}